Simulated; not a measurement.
{"formula": "SrCa5Cd3", "space_group": "P6_3/mcm", "property": "vacancy", "of": {"defect": "Ca vacancy", "charge": 0}, "method": {"name": "r²SCAN supercell, relaxed in a fixed cell", "program": "dft", "known_error": "In 25 pure metals the vacancy's energy was 0.3 eV from the measured one on average and up to 1.1 eV off; no alloy or metallic compound was checked, and of magnetic compounds only two oxides, whose O vacancies were 0.3 and 0.9 eV too high."}, "notes": ["An element's sites are numbered in the order in which the structure lists them."], "caution": "Some of these results are doubtful; see the notes after them.", "structure": {"cell": {"a": 9.813, "c": 7.147}, "sites": [["Sr", "2b", 0, 0, 0], ["Ca", "4d", "1/3", "2/3", 0], ["Ca", "6g", 0.3391, 0, 0.25], ["Cd", "6g", 0.6663, 0, 0.25]], "relaxed_in": "r²SCAN", "starting_structure": "a calculated one from the Alexandria database"}, "values": {"formation_energy_with_its_atom_put_in_its_element_eV": null, "element_as": null, "change_of_net_moment_muB": null}, "ground_state": {"method": "r²SCAN", "program": "dft", "energy_above_hull_meV_per_atom": 54, "magnetic_order": "none"}, "notes_on_the_results": {"notes": ["Another defect let the crystal relax to a form that is 10 meV per atom lower, so the crystal may be unstable, though in a metal so small a gain may come from the sampling of k-points.", "Its energy isn't settled. Of the 36 atoms over 5.6 Å away, it moves 8 by more than the 0.5 Å that is allowed. The largest such move is Sr's 0.74 Å, so the supercell may be too small for it, or the crystal unstable. In a supercell of 54 atoms that repeats every 9.8 Å, the calculation gave 0.15 eV for the vacancy on Ca2, against fcc Ca (space group Fm-3m). The vacancy is set against the supercell relaxed without it, which lies 0.06 eV under the undistorted crystal. A lone vacancy's energy in this crystal may be very different, so nothing here counts as a value. A learned potential (PET-OMat) gave DFT its first guess."]}, "run_times": {"this_property": ["The learned potential PET-OMat, relaxations of a supercell with a vacancy (53 atoms, 2 defect positions): 65 s on 16 vCPUs (AMD EPYC).", "r²SCAN relaxation in a fixed cell, 6 runs (18 k-points): from 41 s (53 atoms, 4 steps) to 7.7 min (53 atoms, 13 steps) on 16 vCPUs, summing to 18 min.", "r²SCAN single point, 6 runs: from 24 s (18 atoms, 324 k-points) to 5.0 min (54 atoms, 108 k-points) on 16 vCPUs (Intel Xeon), summing to 14 min.", "r²SCAN single point (18 atoms, 54 k-points): 23 s on 4 vCPUs (Intel Xeon).", "Together these used 8.8 vCPU-hours.", "Its runs, timed or not, include those on the perfect crystal, but not any shared ones behind its element's energy."]}}